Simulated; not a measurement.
{"formula": "CaZn2N2", "space_group": "P-3m1", "property": "cell", "units": {"volume": "Å³ per atom", "a": "Å", "c": "Å"}, "notes": ["A calculated cell leaves out zero-point and thermal expansion, unless its method names them.", "The starting structure is a calculated one from the Materials Project, with 5 atoms in the primitive cell.", "A method without structure_from relaxed the crystal itself. Its time sums all of its runs on this crystal, with any search of magnetic orders. A method with structure_from starts from that ground state, whose runs its time leaves out, and so does one with relaxed_again_from, which then relaxes the crystal by its own method. Runs on elements and free atoms, which many crystals share, are mostly left out too. Machines differ, so like runs' times can differ severalfold. K-points are counted before symmetry."], "calculated": {"the local density approximation": [{"method": "LDA", "program": "our DFT code", "values": {"volume": 11.63, "a": 3.383, "c": 5.868}, "vCPU_hours": 0.023, "longest_run": "Our DFT code, LDA relaxation (5 atoms, 375 k-points, 6 steps): 4 s on 4 vCPUs (AMD EPYC)"}], "GGAs": [{"method": "AM05", "program": "VASP 6.6.1", "values": {"volume": 12.08, "a": 3.426, "c": 5.944}}, {"method": "BLYP", "program": "our DFT code", "values": {"volume": 13.14, "a": 3.511, "c": 6.156}, "vCPU_hours": 0.02, "longest_run": "Our DFT code, BLYP single point with band energies (5 atoms, 375 k-points, bands at 237 k-points): 5 s on 4 vCPUs (AMD EPYC)"}, {"method": "PBE", "program": "VASP 6.6.1", "values": {"volume": 12.62, "a": 3.473, "c": 6.039}}, {"method": "PBE", "program": "our DFT code", "values": {"volume": 12.61, "a": 3.472, "c": 6.043}, "vCPU_hours": 0.019, "longest_run": "Our DFT code, PBE relaxation (5 atoms, 375 k-points, 6 steps): 4 s on 4 vCPUs (AMD EPYC)"}, {"method": "PBEsol", "program": "our DFT code", "values": {"volume": 12.06, "a": 3.423, "c": 5.945}, "vCPU_hours": 0.022, "longest_run": "Our DFT code, PBEsol relaxation (5 atoms, 375 k-points, 6 steps): 4 s on 4 vCPUs (AMD EPYC)"}, {"method": "PBEsol", "program": "VASP 6.6.1", "values": {"volume": 12.07, "a": 3.424, "c": 5.942}}, {"method": "revPBE", "program": "our DFT code", "values": {"volume": 12.93, "a": 3.498, "c": 6.099}, "vCPU_hours": 0.018, "longest_run": "Our DFT code, revPBE relaxation (5 atoms, 375 k-points, 6 steps): 4 s on 4 vCPUs (AMD EPYC)"}, {"method": "RPBE", "program": "our DFT code", "values": {"volume": 13.04, "a": 3.509, "c": 6.116}, "vCPU_hours": 0.019, "longest_run": "Our DFT code, RPBE relaxation (5 atoms, 375 k-points, 8 steps): 4 s on 4 vCPUs (AMD EPYC)"}], "GGAs with dispersion forces": [{"method": "BEEF-vdW", "program": "VASP 6.6.1", "values": {"volume": 12.81, "a": 3.491, "c": 6.068}}, {"method": "optB86b-vdW", "program": "VASP 6.6.1", "values": {"volume": 12.29, "a": 3.446, "c": 5.979}}, {"method": "optB88-vdW", "program": "VASP 6.6.1", "values": {"volume": 12.46, "a": 3.459, "c": 6.012}}, {"method": "PBE+D3", "program": "our DFT code", "values": {"volume": 12.18, "a": 3.435, "c": 5.961}, "vCPU_hours": 0.023, "longest_run": "Our DFT code, PBE+D3 relaxation (5 atoms, 375 k-points, 6 steps): 4 s on 4 vCPUs (AMD EPYC)"}, {"method": "rev-vdW-DF2", "program": "VASP 6.6.1", "values": {"volume": 12.31, "a": 3.447, "c": 5.984}}, {"method": "revPBE+D3", "program": "our DFT code", "values": {"volume": 12.07, "a": 3.426, "c": 5.938}, "vCPU_hours": 0.024, "longest_run": "Our DFT code, revPBE+D3 relaxation (5 atoms, 375 k-points, 7 steps): 4 s on 4 vCPUs (AMD EPYC)"}, {"method": "rVV10", "program": "VASP 6.6.1", "values": {"volume": 12.78, "a": 3.486, "c": 6.071}}, {"method": "vdW-DF-cx", "program": "VASP 6.6.1", "values": {"volume": 12.13, "a": 3.431, "c": 5.949}}, {"method": "vdW-DF2", "program": "VASP 6.6.1", "values": {"volume": 13.45, "a": 3.536, "c": 6.21}}, {"method": "vdW-DF3-opt2", "program": "VASP 6.6.1", "values": {"volume": 12.25, "a": 3.441, "c": 5.972}}], "meta-GGAs": [{"method": "LAK", "program": "VASP 6.6.1", "values": {"volume": 12.65, "a": 3.483, "c": 6.02}}, {"method": "MS2", "program": "VASP 6.6.1", "values": {"volume": 12.18, "a": 3.436, "c": 5.958}}, {"method": "OFR2", "program": "VASP 6.6.1", "values": {"volume": 12.11, "a": 3.429, "c": 5.946}}, {"method": "revTPSS", "program": "VASP 6.6.1", "values": {"volume": 12.3, "a": 3.452, "c": 5.959}}, {"method": "r²SCAN", "program": "our DFT code", "values": {"volume": 12.25, "a": 3.44, "c": 5.977}, "vCPU_hours": 0.034, "longest_run": "Our DFT code, r²SCAN single point with band energies (5 atoms, 196 k-points, bands at 131 k-points): 8 s on 4 vCPUs (AMD EPYC)"}, {"method": "r²SCAN", "program": "VASP 6.6.1", "values": {"volume": 12.27, "a": 3.443, "c": 5.977}}, {"method": "r²SCAN", "program": "ABINIT 10.8.3", "values": {"volume": 12.28, "a": 3.445, "c": 5.976}}, {"method": "r²SCAN+D3", "program": "our DFT code", "values": {"volume": 12.07, "a": 3.424, "c": 5.943}, "vCPU_hours": 0.021, "longest_run": "Our DFT code, r²SCAN+D3 relaxation (5 atoms, 196 k-points, 6 steps): 4 s on 4 vCPUs (AMD EPYC)"}, {"method": "r²SCAN+D4", "program": "our DFT code", "values": {"volume": 12.13, "a": 3.429, "c": 5.955}, "vCPU_hours": 0.02, "longest_run": "Our DFT code, r²SCAN+D4 relaxation (5 atoms, 196 k-points, 6 steps): 4 s on 4 vCPUs (AMD EPYC)"}, {"method": "r²SCAN+rVV10", "program": "our DFT code", "values": {"volume": 12.13, "a": 3.43, "c": 5.954}, "vCPU_hours": 0.02, "longest_run": "Our DFT code, r²SCAN+rVV10 relaxation (5 atoms, 196 k-points, 6 steps): 4 s on 4 vCPUs (AMD EPYC)"}, {"method": "r²SCAN-L", "program": "VASP 6.6.1", "values": {"volume": 12.31, "a": 3.446, "c": 5.984}}, {"method": "SCAN", "program": "VASP 6.6.1", "values": {"volume": 12.17, "a": 3.435, "c": 5.958}}], "hybrid functionals": [{"method": "B3LYP", "program": "our DFT code", "values": {"volume": 12.74, "a": 3.481, "c": 6.07}, "vCPU_hours": 0.15, "longest_run": "Our DFT code, B3LYP single point (5 atoms, 288 k-points): 15 s on 16 vCPUs (Intel Xeon)"}, {"method": "HSE06", "program": "our DFT code", "values": {"volume": 12.33, "a": 3.448, "c": 5.987}, "vCPU_hours": 0.11, "longest_run": "Our DFT code, HSE06 relaxation (5 atoms, 144 k-points, 6 steps): 11 s on 16 vCPUs (AMD EPYC)"}, {"method": "HSE06", "program": "VASP 6.6.1", "values": {"volume": 12.32, "a": 3.449, "c": 5.981}}, {"method": "HSE06+D3", "program": "our DFT code", "values": {"volume": 11.85, "a": 3.407, "c": 5.893}, "vCPU_hours": 0.15, "longest_run": "Our DFT code, HSE06+D3 relaxation (5 atoms, 144 k-points, 6 steps): 17 s on 16 vCPUs (Intel Xeon)"}, {"method": "HSEsol", "program": "our DFT code", "values": {"volume": 11.96, "a": 3.416, "c": 5.92}, "vCPU_hours": 0.23, "longest_run": "Our DFT code, HSEsol relaxation (5 atoms, 144 k-points, 5 steps): 28 s on 16 vCPUs (AMD EPYC)"}, {"method": "PBE0", "program": "our DFT code", "values": {"volume": 12.31, "a": 3.447, "c": 5.981}, "vCPU_hours": 0.12, "longest_run": "Our DFT code, PBE0 relaxation (5 atoms, 144 k-points, 5 steps): 11 s on 16 vCPUs (AMD EPYC)"}, {"method": "r²SCAN0", "program": "our DFT code", "values": {"volume": 12.14, "a": 3.432, "c": 5.949}, "vCPU_hours": 0.15, "longest_run": "Our DFT code, r²SCAN0 relaxation (5 atoms, 144 k-points, 5 steps): 16 s on 16 vCPUs (Intel Xeon)"}, {"method": "r²SCANh", "program": "our DFT code", "values": {"volume": 12.21, "a": 3.438, "c": 5.966}, "vCPU_hours": 0.11, "longest_run": "Our DFT code, r²SCANh relaxation (5 atoms, 144 k-points, 4 steps): 9 s on 16 vCPUs (AMD EPYC)"}]}}